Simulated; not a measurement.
{"molecule": "MoOCl4", "what": "How tetrachlorooxomolybdenum ionises, takes up an electron and breaks into ions, in the gas", "formula": "Cl4MoO", "about": "Each species is calculated as one molecule in vacuum, in its lowest form found. Molecules are chosen to fill series, and some have never been made.", "series": ["The ions of MOCl4, in the gas", "The ions of Mo(O)X4, in the gas", "The ions of MoOClₙ, in the gas", "Ions by the loss of O from MOCl4, in the gas", "Ions by the loss of O from Mo(O)X4, in the gas", "Ions by the loss of O from MoOClₙ, in the gas", "Ions by the loss of Cl from MOCl4, in the gas", "Ions by the loss of X from Mo(O)X4, in the gas", "Ions by the loss of Cl from MoOClₙ, in the gas"], "method": {"program": "PySCF 2.15.1, with density fitting. Our own code converges most of its orbitals, by direct minimisation, moves the atoms, and does some of its sums in a faster order.", "structures": "Relaxed in ωB97X-D3(BJ) and def2-TZVP (def2-SVP on C and H past 12 atoms), with core potentials beyond Kr, and with diffuse s and p functions for an anion. Differences of its forces gave the harmonic vibrations. Hirshfeld's charges and spins rest on spherical, spin-restricted Hartree–Fock atoms in their ground configurations, with fractional fillings.", "search": "A neutral's shapes, conformers and spins were searched with the learned potential OrbMol-v2, and then with DFT. Each ion was relaxed in its likely spins, first in def2-SVP, from the neutral's structure, from forms that the potential proposed and, with up to 8 atoms, from stretched and bent ones. It's the lowest form that any start reached, even if its bonds changed. Other isomers weren't searched for, and may lie lower.", "energies": "Differences of single points on those structures, with all electrons and scalar relativity (X2C), in x2c-TZVPPall with diffuse s, p and d functions (on H, x2c-TZVPall with a diffuse s). Each electronic state is the lowest found in ωB97X-D3(BJ), and the other methods start from it. Open shells are unrestricted, and so is a singlet where that was found to lower it. The main method is ωB97M-V, whose VV10 term is added after convergence, and B2GP-PLYP is a double hybrid. Each species has the spin that is lowest in ωB97M-V, unless all three other functionals put another lower. PBE0, and r²SCAN more so, tend to spread a hole or an extra electron too widely, which makes such ions too stable. An anion counts only if it holds its electron, in ωB97M-V and at its own structure, since the energy of one that doesn't depends on the basis.", "CCSD(T)": "On BHandHLYP's determinant of the same state, in x2c-QZVPPall with diffuse s to f functions (on H, x2c-TZVPPall with diffuse s and p). The empty orbitals are cut to the natural ones with fillings over about 10⁻⁴, and MP2 adds the rest. The valence is correlated, with the outer core of groups 1 to 12 and the filled d shell of groups 13 and 14. It isn't extrapolated to a complete basis.", "shared_terms": "Every method's value includes the same spin–orbit shift, from two-component X2C with Boettger's screening, in a split-valence basis, with 30% exact and 70% non-collinear Slater exchange, whose spin part is scaled where a transition metal's spin would otherwise change. In tests that scaling itself lowered a state by up to 0.14 eV (2% of an ionisation energy), and which states had it isn't recorded. The shift can also miss much of a degenerate level's lowering, which matters most in small radicals of heavy metals. Adiabatic values and thresholds are for 0 K, with the same unscaled zero-point energies. Vertical ones have none. An affinity is positive where the anion lies below the neutral.", "neutrals_whose_search_was_refined_in_PBE0-D3(BJ)_in_dft": ["MoOCl4", "MoCl4", "MoOCl3"]}, "checks_against_measurements": ["On 24 measured vertical ionisation energies of transition metals' compounds (d⁰ and d¹⁰ halides and oxides, metallocenes and two carbonyls), ωB97M-V is off by a mean of 0.22 eV (2.3%), which passes the limit of 5% that was set beforehand, as do its trends. It had no case like this one, so this counts as unchecked.", "On 23 measured adiabatic ionisation energies of transition metals' compounds (small oxides, carbonyls, Cp compounds and three monofluorides), ωB97M-V is off by a mean of 0.22 eV (2.9%), which passes the limit of 5% that was set beforehand, as do its trends. It had no case like this one, so this counts as unchecked.", "On 36 measured adiabatic electron affinities of transition metals' compounds (mostly oxides and carbonyls, with only two halides), ωB97M-V is off by a mean of 0.20 eV (9.8%), which passes the limit of 12% that was set beforehand, as do its trends. It had no case like this one, so this counts as unchecked.", "On 14 measured vertical detachment energies (two thirds of them of metal halides' closed-shell anions), ωB97M-V is off by a mean of 0.13 eV (2.7%), but that is too few to judge. It gave no value for 1 more. Its mean signed error is -2.0%, and its largest is 0.22 eV. Its differences between related molecules are 17% off, and 5 of the 5 that are clearly not zero have the right sign. The other methods' mean errors are PBE0-D3(BJ) 11.1% on 14, r²SCAN-D4 15.0% on 14, B2GP-PLYP-D3(BJ) 5.4% on 14, CCSD(T) 1.2% on 14.", "On 16 measured thresholds of dissociative ionisation (of halomethanes, three hydrides and three carbonyls), ωB97M-V is off by a mean of 0.25 eV (2.1%), which passes the limit of 3% that was set beforehand, as do its trends. It had no case like this one, so this counts as unchecked.", "Vertical affinities and the other thresholds have no check of their own."], "check_of_the_search": "120 of these molecules, of up to 25 atoms, were drawn at random and calculated again from other starts, with twice the search. Of 63 main-group ones, 59 kept their ionisation energies and adiabatic affinity within 0.05 eV (about 0.5% of an ionisation energy), and in 1 a value changed by over 0.2 eV or only one search found the ion. Of 57 with a transition metal, 54 kept their ionisation energies and adiabatic affinity within 0.05 eV (about 0.5% of an ionisation energy), and in none a value changed by over 0.2 eV or only one search found the ion.", "check_in_a_second_code": "Psi4 1.11 repeated ωB97M-V's single points for 56 small molecules drawn at random, from its own first guess and with no search for the electronic state. Of 99 adiabatic ionisation energies and affinities, 88 agree within 0.02 eV (about 0.2% of an ionisation energy, or 1% of an affinity), and 9 differ by over 0.1 eV. In 8 of those Psi4's total energies are the higher, as they would be if it stopped in a higher state. The median difference is 0.3 meV. ", "doubts": ["Some of these results are doubtful; see the notes after them."], "ionisation": {"vertical_ionisation_energy": {"eV": {"ωB97M-V": 11.12, "PBE0-D3(BJ)": 10.69, "r²SCAN-D4": 10.43, "B2GP-PLYP-D3(BJ)": 10.93, "CCSD(T)": 10.9}, "agreement": "They agree on its sign, and span 0.69 eV (6% of ωB97M-V's).", "of_which_eV": {"spin–orbit": 0.0}}, "adiabatic_ionisation_energy": {"eV": {"ωB97M-V": 10.19, "PBE0-D3(BJ)": 10.06, "r²SCAN-D4": 10.06, "B2GP-PLYP-D3(BJ)": 10.11, "CCSD(T)": 10.2}, "agreement": "They agree on its sign, and span 0.14 eV (1% of ωB97M-V's).", "of_which_eV": {"zero-point": 0.01, "spin–orbit": 0.0}}, "the_ion's_relaxation_from_the_neutral's_structure_in_ωB97M-V_eV": -0.95, "the_orbital_that_is_emptied_in_ωB97M-V": {"percent_on": {"Cl 3p": 100}, "rms_radius_Å": 2.3, "without_that_electron_it_is_a": "doublet"}}, "attachment": {"vertical_electron_affinity": {"eV": {"ωB97M-V": 4.35, "PBE0-D3(BJ)": 4.08, "r²SCAN-D4": 3.75, "B2GP-PLYP-D3(BJ)": 3.89, "CCSD(T)": 4.15}, "agreement": "They agree on its sign, and span 0.60 eV (14% of ωB97M-V's).", "of_which_eV": {"spin–orbit": 0.0}}, "adiabatic_electron_affinity": {"eV": {"ωB97M-V": 4.64, "PBE0-D3(BJ)": 4.33, "r²SCAN-D4": 4.06, "B2GP-PLYP-D3(BJ)": 4.19, "CCSD(T)": 4.45}, "agreement": "They agree on its sign, and span 0.58 eV (13% of ωB97M-V's).", "of_which_eV": {"zero-point": 0.02, "spin–orbit": 0.0}}, "anion's_vertical_detachment_energy": {"eV": {"ωB97M-V": 4.8, "PBE0-D3(BJ)": 4.49, "r²SCAN-D4": 4.13, "B2GP-PLYP-D3(BJ)": 4.27, "CCSD(T)": 4.55}, "agreement": "They agree on its sign, and span 0.67 eV (14% of ωB97M-V's).", "of_which_eV": {"spin–orbit": 0.0}}, "the_ion's_relaxation_from_the_neutral's_structure_in_ωB97M-V_eV": -0.28, "the_extra_electron's_orbital_in_the_relaxed_anion_in_ωB97M-V": {"percent_on": {"Mo 4d": 66, "Cl 3p": 31}, "rms_radius_Å": 1.7, "without_that_electron_it_is_a": "singlet"}}, "breaking": {"a_threshold_is": "The least energy that an electron has to bring, for two parts at rest in their lowest forms. An ion can appear later than that, since no barrier or rate of breaking is calculated, and attachment happens only at the molecule's resonances, which aren't calculated either. A negative threshold means that the step gives out energy. To break a bond into neutrals or an ion pair, an electron usually has to excite the molecule first, which can take several eV more than the energy given. Only the breaks that are listed were calculated, and another, such as one within a ligand or the loss of H2 or HX, may need less.", "breaks": [{"parts": [{"species": "MoCl4", "name": "molybdenum tetrachloride", "spins": {"MoCl4": "triplet", "MoCl4⁺": "doublet", "MoCl4⁻": "quartet"}, "in_ωB97M-V_eV": {"adiabatic ionisation energy": 8.97, "adiabatic electron affinity": 2.92}}, {"species": "O", "name": "oxygen atom", "spins": {"O": "triplet", "O⁺": "quartet", "O⁻": "doublet"}, "in_ωB97M-V_eV": {"adiabatic ionisation energy": 13.79, "adiabatic electron affinity": 1.47}}], "thresholds": [{"bond dissociation energy at 0 K": "MoOCl4 → MoCl4 + O", "eV": {"ωB97M-V": 4.34, "PBE0-D3(BJ)": 4.45, "r²SCAN-D4": 4.98, "B2GP-PLYP-D3(BJ)": 5.07, "CCSD(T)": 4.83}, "agreement": "They agree on its sign, and span 0.73 eV (17% of ωB97M-V's).", "of_which_eV": {"zero-point": -0.11, "spin–orbit": 0.0}}, {"dissociative ionisation": "e⁻ + MoOCl4 → MoCl4⁺ + O + 2 e⁻", "eV": {"ωB97M-V": 13.31, "PBE0-D3(BJ)": 13.25, "r²SCAN-D4": 13.59, "B2GP-PLYP-D3(BJ)": 13.68, "CCSD(T)": 13.63}, "agreement": "They agree on its sign, and span 0.43 eV (3% of ωB97M-V's).", "of_which_eV": {"zero-point": -0.09, "spin–orbit": 0.0}, "dissociation_energy_of_MoOCl4⁺_into_these_in_ωB97M-V_eV": 3.12}, {"dissociative ionisation": "e⁻ + MoOCl4 → MoCl4 + O⁺ + 2 e⁻", "eV": {"ωB97M-V": 18.12, "PBE0-D3(BJ)": 18.28, "r²SCAN-D4": 18.67, "B2GP-PLYP-D3(BJ)": 18.72, "CCSD(T)": 18.33}, "agreement": "They agree on its sign, and span 0.60 eV (3% of ωB97M-V's).", "of_which_eV": {"zero-point": -0.11, "spin–orbit": 0.0}, "dissociation_energy_of_MoOCl4⁺_into_these_in_ωB97M-V_eV": 7.93}, {"dissociative attachment": "e⁻ + MoOCl4 → MoCl4⁻ + O", "eV": {"ωB97M-V": 1.41, "PBE0-D3(BJ)": 1.75, "r²SCAN-D4": 2.47, "B2GP-PLYP-D3(BJ)": 2.4, "CCSD(T)": 2.0}, "agreement": "They agree on its sign, and span 1.06 eV (75% of ωB97M-V's).", "of_which_eV": {"zero-point": -0.14, "spin–orbit": 0.0}, "dissociation_energy_of_MoOCl4⁻_into_these_in_ωB97M-V_eV": 6.06}, {"dissociative attachment": "e⁻ + MoOCl4 → MoCl4 + O⁻", "eV": {"ωB97M-V": 2.87, "PBE0-D3(BJ)": 3.08, "r²SCAN-D4": 3.49, "B2GP-PLYP-D3(BJ)": 3.69, "CCSD(T)": 3.44}, "agreement": "They agree on its sign, and span 0.82 eV (29% of ωB97M-V's).", "of_which_eV": {"zero-point": -0.11, "spin–orbit": 0.0}, "dissociation_energy_of_MoOCl4⁻_into_these_in_ωB97M-V_eV": 7.51}, {"ion pair": "e⁻ + MoOCl4 → MoCl4⁺ + O⁻ + e⁻", "eV": {"ωB97M-V": 11.84, "PBE0-D3(BJ)": 11.89, "r²SCAN-D4": 12.1, "B2GP-PLYP-D3(BJ)": 12.3, "CCSD(T)": 12.23}, "agreement": "They agree on its sign, and span 0.46 eV (4% of ωB97M-V's).", "of_which_eV": {"zero-point": -0.09, "spin–orbit": 0.0}}]}, {"parts": [{"species": "MoOCl3", "name": "trichlorooxomolybdenum", "spins": {"MoOCl3": "doublet", "MoOCl3⁺": "singlet", "MoOCl3⁻": "triplet"}, "in_ωB97M-V_eV": {"adiabatic ionisation energy": 8.84, "adiabatic electron affinity": 3.24}}, {"species": "Cl", "name": "chlorine atom", "spins": {"Cl": "doublet", "Cl⁺": "triplet", "Cl⁻": "singlet"}, "in_ωB97M-V_eV": {"adiabatic ionisation energy": 12.99, "adiabatic electron affinity": 3.59}}], "thresholds": [{"bond dissociation energy at 0 K": "MoOCl4 → MoOCl3 + Cl", "eV": {"ωB97M-V": 1.83, "PBE0-D3(BJ)": 2.04, "r²SCAN-D4": 2.33, "B2GP-PLYP-D3(BJ)": 2.21, "CCSD(T)": 2.02}, "agreement": "They agree on its sign, and span 0.50 eV (27% of ωB97M-V's).", "of_which_eV": {"zero-point": -0.06, "spin–orbit": -0.04}}, {"dissociative ionisation": "e⁻ + MoOCl4 → MoOCl3⁺ + Cl + 2 e⁻", "eV": {"ωB97M-V": 10.67, "PBE0-D3(BJ)": 10.7, "r²SCAN-D4": 10.76, "B2GP-PLYP-D3(BJ)": 10.62, "CCSD(T)": 10.64}, "agreement": "They agree on its sign, and span 0.14 eV (1% of ωB97M-V's).", "of_which_eV": {"zero-point": -0.02, "spin–orbit": -0.04}, "dissociation_energy_of_MoOCl4⁺_into_these_in_ωB97M-V_eV": 0.49}, {"dissociative ionisation": "e⁻ + MoOCl4 → MoOCl3 + Cl⁺ + 2 e⁻", "eV": {"ωB97M-V": 14.82, "PBE0-D3(BJ)": 15.02, "r²SCAN-D4": 15.36, "B2GP-PLYP-D3(BJ)": 15.1, "CCSD(T)": 14.93}, "agreement": "They agree on its sign, and span 0.54 eV (4% of ωB97M-V's).", "of_which_eV": {"zero-point": -0.06, "spin–orbit": -0.02}, "dissociation_energy_of_MoOCl4⁺_into_these_in_ωB97M-V_eV": 4.63}, {"dissociative attachment": "e⁻ + MoOCl4 → MoOCl3⁻ + Cl", "eV": {"ωB97M-V": -1.41, "PBE0-D3(BJ)": -0.97, "r²SCAN-D4": -0.48, "B2GP-PLYP-D3(BJ)": -0.69, "CCSD(T)": -1.05}, "agreement": "They agree on its sign, and span 0.93 eV (66% of ωB97M-V's).", "of_which_eV": {"zero-point": -0.08, "spin–orbit": -0.04}, "dissociation_energy_of_MoOCl4⁻_into_these_in_ωB97M-V_eV": 3.23}, {"dissociative attachment": "e⁻ + MoOCl4 → MoOCl3 + Cl⁻", "eV": {"ωB97M-V": -1.76, "PBE0-D3(BJ)": -1.48, "r²SCAN-D4": -1.24, "B2GP-PLYP-D3(BJ)": -1.3, "CCSD(T)": -1.5}, "agreement": "They agree on its sign, and span 0.52 eV (30% of ωB97M-V's).", "of_which_eV": {"zero-point": -0.06, "spin–orbit": 0.0}, "dissociation_energy_of_MoOCl4⁻_into_these_in_ωB97M-V_eV": 2.89}, {"ion pair": "e⁻ + MoOCl4 → MoOCl3⁺ + Cl⁻ + e⁻", "eV": {"ωB97M-V": 7.09, "PBE0-D3(BJ)": 7.18, "r²SCAN-D4": 7.19, "B2GP-PLYP-D3(BJ)": 7.11, "CCSD(T)": 7.12}, "agreement": "They agree on its sign, and span 0.10 eV (1% of ωB97M-V's).", "of_which_eV": {"zero-point": -0.02, "spin–orbit": 0.0}}]}], "notes": ["In ωB97M-V the lowest dissociative ionisation here is e⁻ + MoOCl4 → MoOCl3⁺ + Cl + 2 e⁻, at 10.67 eV. It's the lowest in the other methods too.", "In ωB97M-V the lowest dissociative attachment here is e⁻ + MoOCl4 → MoOCl3 + Cl⁻, at -1.76 eV. It's the lowest in the other methods too."]}, "structures": [{"species": "MoOCl4", "spin": "singlet", "in_ωB97X-D3(BJ)": {"parts": [{"part": "Mo", "count": 1, "Hirshfeld_charge_e": 0.82}, {"part": "O", "count": 1, "distances_Å": {"Mo–O": 1.627}, "Hirshfeld_charge_e": -0.21}, {"part": "Cl", "count": 4, "distances_Å": {"Mo–Cl": 2.27}, "Hirshfeld_charge_e": -0.15}], "angles_degrees": {"Cl–Mo–Cl": [86, 151], "Cl–Mo–O": [104]}, "zero_point_energy_eV": 0.249, "harmonic_wavenumbers_cm⁻¹": "44 148 150 181 229 267 269 313 422 425 425 1145", "atoms_Å": "Mo 0.000 0.000 0.000; O -0.665 -0.709 1.306; Cl -1.770 0.540 -1.314; Cl 0.371 -1.712 -1.444; Cl 2.232 -0.044 0.406; Cl 0.087 2.202 0.543"}}, {"species": "MoOCl4⁺", "spin": "doublet", "⟨S²⟩_in_ωB97M-V": 0.76, "starts_relaxed": {"by the learned potential": 22, "by DFT": 10}, "in_ωB97X-D3(BJ)": {"parts": [{"part": "Mo", "count": 1, "Hirshfeld_charge_e": 0.87, "Hirshfeld_spin": 0.01}, {"part": "O", "count": 1, "distances_Å": {"Mo–O": 1.616}, "Hirshfeld_charge_e": -0.14, "Hirshfeld_spin": 0.0}, {"part": "Cl", "count": 2, "distances_Å": {"Mo–Cl": 2.371}, "Hirshfeld_charge_e": 0.1, "Hirshfeld_spin": 0.5}, {"part": "Cl", "count": 2, "distances_Å": {"Mo–Cl": 2.181}, "Hirshfeld_charge_e": 0.04, "Hirshfeld_spin": 0.0}], "angles_degrees": {"Cl–Mo–Cl": [63, 89, 103, 143], "Cl–Mo–O": [104, 106]}, "zero_point_energy_eV": 0.257, "harmonic_wavenumbers_cm⁻¹": "54 127 154 164 245 268 282 290 409 487 490 1172", "atoms_Å": "Mo 0.000 0.000 0.000; O -0.718 -0.722 1.255; Cl -1.710 0.178 -1.632; Cl -0.018 -1.639 -1.713; Cl 2.138 -0.357 0.244; Cl -0.188 2.144 0.355"}}, {"species": "MoOCl4⁻", "spin": "doublet", "⟨S²⟩_in_ωB97M-V": 0.76, "starts_relaxed": {"by the learned potential": 22, "by DFT": 9}, "in_ωB97X-D3(BJ)": {"parts": [{"part": "Mo", "count": 1, "Hirshfeld_charge_e": 0.64, "Hirshfeld_spin": 0.85}, {"part": "O", "count": 1, "distances_Å": {"Mo–O": 1.636}, "Hirshfeld_charge_e": -0.3, "Hirshfeld_spin": -0.04}, {"part": "Cl", "count": 4, "distances_Å": {"Mo–Cl": 2.346}, "Hirshfeld_charge_e": -0.33, "Hirshfeld_spin": 0.05}], "angles_degrees": {"Cl–Mo–Cl": [86, 149], "Cl–Mo–O": [105, 106]}, "zero_point_energy_eV": 0.233, "harmonic_wavenumbers_cm⁻¹": "41 158 159 160 188 247 249 291 367 387 388 1117", "atoms_Å": "Mo 0.000 0.000 0.000; O -0.671 -0.698 1.320; Cl -1.795 0.574 -1.398; Cl 0.391 -1.757 -1.506; Cl 2.316 -0.030 0.372; Cl 0.125 2.292 0.492"}}], "notes_on_the_results": {"doubts": ["ωB97M-V is 0.59 eV from CCSD(T) for e⁻ + MoOCl4 → MoCl4⁻ + O (and over 0.35 eV for 4 more thresholds), so the main value is unsure.", "CCSD(T) is unsure, since its triples move it by 1.27 eV for e⁻ + MoOCl4 → MoCl4⁻ + O (and over 0.6 eV for 4 more thresholds)."]}, "run_times": ["ωB97X-D3(BJ) relaxations of a neutral species, with its vibrations, and its single points in four functionals and with spin–orbit coupling, and its ions at that structure, its Hartree–Fock orbitals and its dipole in small fields, in PySCF, 2 runs (5 to 6 atoms): 846 to 1,168 s each on 8 vCPUs (AMD EPYC, Intel Xeon).", "CCSD(T) in a quadruple-zeta basis, in PySCF, 6 runs (6 atoms): 432 to 3,858 s each on 32 vCPUs (AMD EPYC).", "search over the ions' shapes, conformers and spins, with the learned potential OrbMol-v2, 3 runs (5 to 6 atoms): 22 to 26 s each on 4 vCPUs (AMD EPYC).", "ωB97X-D3(BJ) relaxations of a cation, with its vibrations, and its single points in four functionals and with spin–orbit coupling, in PySCF, 2 runs (5 to 6 atoms): 556 to 1,470 s each on 8 vCPUs (AMD EPYC).", "ωB97X-D3(BJ) relaxations of an anion, with its vibrations, and its single points in four functionals and with spin–orbit coupling, in PySCF, 2 runs (5 to 6 atoms): 1,162 to 1,676 s each on 8 vCPUs (AMD EPYC).", "CCSD(T) in a quadruple-zeta basis, in PySCF, 12 runs (5 atoms): 207 to 4,319 s each on 16 vCPUs (AMD EPYC, Intel Xeon).", "ωB97X-D3(BJ) relaxations of a neutral species, with its vibrations, and its single points in four functionals and with spin–orbit coupling, and its ions at that structure, its Hartree–Fock orbitals and its dipole in small fields, in PySCF, 3 runs (1 to 5 atoms): 20 to 1,090 s each on 4 vCPUs (AMD EPYC).", "CCSD(T) in a quadruple-zeta basis, in PySCF, 6 runs (1 atoms): 5 to 10 s each on 4 vCPUs (AMD EPYC).", "ωB97X-D3(BJ) relaxations of a cation, with its vibrations, and its single points in four functionals and with spin–orbit coupling, in PySCF, 3 runs (1 to 5 atoms): 7 to 720 s each on 4 vCPUs (AMD EPYC).", "ωB97X-D3(BJ) relaxations of an anion, with its vibrations, and its single points in four functionals and with spin–orbit coupling, in PySCF, 3 runs (1 to 5 atoms): 10 to 1,666 s each on 4 vCPUs (AMD EPYC)."]}